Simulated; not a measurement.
{"formula": "FeRu3O6", "space_group": "Cmmm", "property": "magnetic ground state among collinear orders", "method": {"name": "r²SCAN+U (U = 2.5 eV on Fe)", "program": "dft", "known_error": "On oxides and halides with a U in our tests, it told rightly whether a magnet has a net moment or is an antiferromagnet in 158 of 184, missed measured ordered moments by 0.3 μB on average, and gave an order to 10 of 11 that really have none. Its competing phases and elements may have used any of our builds. Put on one zero, their energies agreed within 0.13 meV per atom in nine of ten, but about one magnetic run in fifty ended in another state."}, "notes": ["The moments are spins alone, and a site's is that within a sphere whose radius is about 0.4 of its atom's shortest bond. That holds only a third to three quarters of a 4d or 5d ion's spin.", "A label such as Ru1 counts that element's sites, in the structure's order.", "The polarisation is averaged over about 0.1 eV.", "Moments that are too large can reverse the polarisation's sign, as they do in iron."], "caution": "Some of these results are doubtful; see the notes after them.", "structure": {"cell": {"a": 7.157, "b": 10.336, "c": 2.989}, "sites": [["Fe", "2a", 0, 0, 0], ["Ru", "2b", 0.5, 0, 0], ["Ru", "4f", 0.25, 0.25, 0.5], ["O", "4j", 0, 0.1496, 0.5], ["O", "8p", 0.1896, 0.3681, 0]], "relaxed_in": "r²SCAN+U (U = 2.5 eV on Fe)", "starting_structure": "a calculated one from the Alexandria database"}, "values": {"magnetic_order": "ferrimagnetic", "kind_of_order_is_decided_in_this_method": true, "net_moment_μB_per_formula_unit": 1.73, "magnetisation_T": 0.18, "site_moments_μB": {"Fe": 3.47, "Ru1": 0.73, "Ru2": -1.03, "O2": -0.06}, "spin_polarisation_at_fermi_level_percent": 43, "list_of_orders": [{"order": "the ground state's order (spins opposed in none of the Fe–Fe pairs at 2.99 Å, all of the Fe–Ru2 pairs at 3.48 Å and none of the Ru2–Ru2 pairs at 5.15 Å)", "energy_meV_per_magnetic_atom": -23}, {"order": "parallel spins on Fe and Ru2 with Ru1 opposed", "energy_meV_per_magnetic_atom": 0}, {"order": "spins opposed in none of the Fe–Fe pairs at 2.99 Å, half of the Fe–Ru2 pairs at 3.48 Å and none of the Ru2–Ru2 pairs at 5.15 Å", "energy_meV_per_magnetic_atom": 22}, {"order": "spins opposed in all of the Fe–Fe pairs at 2.99 Å, half of the Fe–Ru2 pairs at 3.48 Å and all of the Ru2–Ru2 pairs at 5.15 Å", "energy_meV_per_magnetic_atom": 45}]}, "ground_state": {"method": "r²SCAN+U", "program": "dft", "energy_above_hull_meV_per_atom": 162}, "notes_on_the_results": {"notes": ["By their coarse meshes of k-points, the list's energies can be several meV off.", "Spins are parallel out to 2.99 Å, and opposed in all of the Fe–Ru2 pairs at 3.48 Å and in all of the Ru1–Ru2 pairs at 3.48 Å.", "This is the lowest state found from 19 collinear starts. The list's distances and energies, per Fe or Ru atom, are from rougher runs with fewer k-points, on the structure relaxed from parallel spins. With the two compared states relaxed and with the full k-points, this state lies 25 meV per Fe or Ru atom below the state whose large Fe and Ru spins are parallel. The list leaves out further states, from +29 up.", "The electrons with a U may settle in several states, and this is the lowest that a search found in this cell.", "The crystal comes out as a metal with its U, which suits insulators: a U favours moments, and an order of charges or orbitals that would open a gap can be missed.", "The ground state leaves out spin–orbit coupling, which is strong on Ru, and can change or remove the moments, and with them the order and any gap."]}}